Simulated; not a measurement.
{"formula": "CoHfBr6", "space_group": "P-31c", "property": "band gap", "method": {"name": "HSE06, without phonons or spin–orbit coupling, but for the values that name the coupling", "program": "dft", "known_error": "In our tests on 44 magnetic insulators of 3d metals, HSE06 missed the measured gap, mostly an edge of absorption, by 0.7 eV on average, and was usually too wide."}, "notes": ["HSE06's band edges were sought on its k-mesh, at points where the ground state's bands lie at or near their edges, and where its own levels pointed to a narrower gap. So a place that symmetry doesn't fix is usually taken from those bands, and is only rough.", "Excitations within a partly filled d shell can absorb light far below this gap.", "That is with the moments along c, and is only an estimate, since a magnet's band edges may be other states in the two methods.", "Coordinates of k are in the reciprocal axes of the conventional cell.", "The remaining notes are on the crystal's structure and ground state.", "r²SCAN+U+rVV10 can choose the wrong magnetic order, or give one to a crystal that really has none."], "caution": "Some of these results are doubtful; see the notes after them.", "values": {"band_gap_eV": 3.6, "gap_type": "direct", "valence_top_at": "near k = (0.67, −0.33, 0.33)", "conduction_bottom_at": "near k = (0.67, −0.33, 0.33)", "least_direct_gap_eV": 3.6, "band_gap_with_spin_orbit_eV": 3.54, "sizes_of_the_largest_moments_within_atomic_spheres_μB": {"Co": 2.68}}, "structure": {"cell": {"a": 6.538, "c": 12.397}, "sites": [["Co", "2a", 0, 0, 0.25], ["Hf", "2c", "1/3", "2/3", 0.25], ["Br", "12i", 0.013, 0.3329, 0.1295]], "relaxed_in": "r²SCAN+U+rVV10 (U = 2.3 eV on Co)", "starting_structure": "a calculated one, made by putting other elements into a structure from the Materials Project or the Crystallography Open Database and relaxing it with the learned potential PET-OMat"}, "ground_state": {"method": "r²SCAN+U+rVV10", "program": "dft", "energy_above_hull_meV_per_atom": 0, "band_gap_eV": 2.74, "band_gap_with_spin_orbit_eV": 2.68, "magnetic_order": "antiferromagnetic"}, "notes_on_the_results": {"notes": ["Those differ slightly, which adds to the error of any difference between the runs, and can by itself fail a check.", "HSE06's state is the lower of two that were found with the d or f orbitals filled differently, by 73 meV per atom.", "The gap with spin–orbit coupling is HSE06's, less the 0.06 eV that the coupling takes from the gap in r²SCAN+U+rVV10 on this structure."]}, "run_times": {"this_property": ["HSE06 single point with band energies (16 atoms, 32 k-points, bands at 3 k-points, spin-polarised): 7.3 min on 16 vCPUs (Intel Xeon).", "PBEsol+U single point, 2 runs (16 atoms, 12 k-points, spin-polarised): 18 to 26 s each on 4 vCPUs (Intel Xeon).", "PBEsol+U search for the lowest filling of the orbitals (16 atoms, 12 k-points, spin-polarised, light settings): 83 s on 4 vCPUs (Intel Xeon).", "HSE06 single point with band energies (16 atoms, 32 k-points, bands at 3 k-points, spin-polarised): 2.6 min on 32 vCPUs (Intel Xeon).", "Together these used 3.5 vCPU-hours."]}}